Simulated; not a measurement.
{"formula": "CrPaOsO6", "space_group": "P-31c", "property": "refractive index and optical absorption", "method": {"name": "r²SCAN+U by independent particles, moved to HSE06's gap, without excitons, local fields, phonons or spin–orbit coupling", "program": "dft"}, "notes": ["Coordinates of k are in the reciprocal axes of the conventional cell.", "The remaining notes are on the crystal's structure and ground state.", "Few compounds of Pa have been made, so a missing competing phase is likelier than usual.", "The ground state's two gaps alone don't show whether spin–orbit coupling has inverted the bands.", "The magnetic orders were compared without spin–orbit coupling, which is strong on Os, and can change which is lowest.", "r²SCAN+U can choose the wrong magnetic order, or give one to a crystal that really has none."], "caution": "Some of these results are doubtful; see the notes after them.", "values": {"refractive_index_at_589_nm": null, "onset_of_direct_absorption_at_1_per_μm_eV": null}, "structure": {"cell": {"a": 5.276, "c": 8.639}, "sites": [["Cr", "2c", "1/3", "2/3", 0.25], ["Pa", "2d", "2/3", "1/3", 0.25], ["Os", "2b", 0, 0, 0], ["O", "12i", 0.0267, 0.3361, 0.1249]], "relaxed_in": "r²SCAN+U (U = 1 eV on Cr)", "starting_structure": "a calculated one from the Alexandria database"}, "ground_state": {"method": "r²SCAN+U", "program": "dft", "energy_above_hull_meV_per_atom": 212, "magnetic_order": "ferrimagnetic", "kind_of_order_is_decided_in_this_method": false}, "notes_on_the_results": {"notes": ["The unshifted direct gap is under 0.15 eV. The dipoles grow as one over that gap, and a shift doesn't shrink them, so the absorption near the edge can be far too high. So none of the figures in these notes is given as a value.", "Optical spectrum by independent particles, in the DFT code with r²SCAN+U, without excitons, local fields, phonons or spin–orbit coupling. Every transition is moved up by 1.19 eV, which makes the least direct gap 1.30 eV, as in HSE06. The band gap in HSE06 is 1.28 eV, and without phonons nothing is absorbed between the two.", "The transition across r²SCAN+U's least direct gap, at a point near k = (0.43, 0.12, 0.38), is weak: its Kane energy 2|p|²/m is 0.05 eV, as a mean over polarisations (0.07 across c and 0.00 along c). No transition at that point up to 3.0 eV higher has a mean Kane energy of 1 eV. But absorption is strong just above that gap, from transitions at other k-points, so this one doesn't describe the edge, which is given no Kane energy.", "Averaged over polarisations, absorption reaches 1 per μm (10⁴ cm⁻¹) at 1.30 eV, which is 0.02 eV above the band gap of 1.28 eV, and 10 per μm at 1.36 eV. At 589 nm (2.10 eV) it is 4.5 per μm.", "The polarisations' onsets lie close together: their spread, from where one reaches 1 per μm to where all do, is 0.05 eV.", "Up to 8 eV, the mean ε₂, smoothed by 0.1 eV, has peaks of 13 at 1.6 eV, 5.4 at 3.6 eV and 5.8 at 4.8 eV.", "With the ions held, the mean permittivity is 9.02 in the static limit, for a long-wave index of 3.00 and a birefringence of 0.283. At 589 nm the mean refractive index is 1.79 (1.88 across c and 1.58 along c), with a birefringence of 0.592. That photon's energy lies above the direct gap, so the index there is the real part of a complex one, and can change fast with the wavelength. The mean index rises by 1.1845 from 656 to 486 nm, for an Abbe number of 0.7, which doesn't count, since the crystal absorbs at or near those wavelengths.", "Sunlight (AM1.5G) offers 36.5 mA/cm² above the band gap of 1.28 eV, of which a film 500 nm thick on a mirror, with no reflection at its front, absorbs 30.3. With only the radiative loss of a perfect absorber with that gap, the film's efficiency would be 27.2%.", "The shift exceeds the gap that it corrects, so the strength of the absorption near the edge is uncertain. In a magnet one shift for all transitions is crude, and those within an ion's own shell, which colour many such crystals, are missing. Its magnetic order, with its orbitals, has less symmetry than the given structure, and so adds to any difference between polarisations. Domains, or warmth, would average that part out. With Pa, spin–orbit coupling could lower the edge by anything from almost nothing to about 1.2 eV, and no value from this spectrum is corrected for that. If p, d or f levels of Pa and Os form a band edge, spin–orbit coupling mixes them, which can brighten a weak or forbidden transition, though not one that parity forbids. r²SCAN+U misplaces the f levels of Pa, so the transitions from or to them are unreliable.", "The order of its spins splits polarisations that the given structure makes alike, so the spread of the onsets is unsure, and the birefringence may owe something to that order.", "HSE06 can hold up moments and open a false gap in a compound of a 4d or 5d metal that is really a metal, as many ruthenates and molybdates are.", "The remaining notes are on the crystal's structure and ground state.", "The magnetic order is undecided, since the states that were compared may fill their orbitals differently.", "In its magnetic order, a distortion strains the crystal by up to 0.8% and shifts atoms by up to 0.03 Å, which is averaged out in the structure that is given.", "The crystal has moments on Os, which has no U, and in our tests on such compounds so narrow a gap in r²SCAN+U was typically a seventh of HSE06's."], "on_the_method": {"known_error": "Our tests don't cover a spectrum that fails its checks."}}, "run_times": {"this_property": ["HSE06 single point with band energies (18 atoms, 32 k-points, bands at 9 k-points, spin-polarised): 8.2 min on 16 vCPUs (Intel Xeon).", "r²SCAN+U single point with independent-particle optics, 2 runs (18 atoms, 180 k-points, spin-polarised): 80 s (1 k-point for the optics, 65 empty bands) and 17 min (93 empty bands, k·p interpolation between the k-points) on 16 vCPUs (Intel Xeon).", "Together these used 7.1 vCPU-hours."]}}